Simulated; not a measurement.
{"material": "amorphous Hf₄₆Ti₃₀La₂₄ oxide", "family": "amorphous high-κ oxides", "design": {"base": "Hf", "second": "Ti", "second_percent": 30, "third": "La", "third_percent": 24, "fourth": null, "fourth_percent": 0, "nitrogen": 0}, "nominal_atomic_percent": {"Hf": 15.97, "La": 8.33, "O": 65.28, "Ti": 10.42}, "method": "One cell of this glass, which learned potentials quenched from the melt and DFT then relaxed. One cell's values scatter about the glass's. Springs kept the hot anions from pairing. So fast a quench leaves more disorder than a real glass has, and the composition may really crystallise or unmix. VASP then calculated the cells in r²SCAN+rVV10 at one k-point, without spin. A cell counts as relaxed if no force is over 0.15 eV/Å. A learned potential proposes how the ions follow a strain or a field, and directions in which it slides are pinned. That can leave one cell's modulus a fifth too high. The moduli are Voigt's averages, an upper bound. Neighbours are counted within 1.32 times the cation's usual distance to its three nearest anions, and their means are over the cations. The mean bond length averages each kind of bond's median. The formation energy is from the elements' crystals and molecules, whose runs had their own cutoff and k-meshes, with no correction. The electrons' responses are plain r²SCAN's. The spectrum is of independent electrons on a finer mesh, with the empty bands raised by HSE06's shift. Tauc's line is fitted where α is 30,000 to 200,000 per cm, and no gap is given where it ends well below the cells' lowest transitions. The index is at 633 nm, from ε∞ in a finite field, with that spectrum's dispersion.", "check_against_measurements": {"summary": "Against measurements on dense films and bulk glasses of oxides and oxynitrides, this method's mean error, and its root-mean-square error in a change, were: density 1% low and 5% (45 cases); Young's modulus 18% low and 21% (29 cases); index 1% high and 3% (34 cases); dielectric constant κ 3% low and 37% (76 cases); Tauc gap 13% low and 23% (31 cases, and 1 with no value). Over amorphous materials of all sorts, they were 1% high and 2% for 50 bond lengths, and 1% high and 13% for 53 coordination numbers. No formation energy or thermal conductivity was compared.", "properties": {"density": {"bar": "met", "least_change_taken_as_resolved": "12%"}, "Young's modulus": {"bar": "missed, with an error in a change of 21% (23% among films), against a bar of 11% and 64% for predicting no change", "least_change_taken_as_resolved": "26%"}, "refractive index": {"bar": "missed, with an error in a change of 4.1% among films, against a bar of 3.5% and 19% for predicting no change", "least_change_taken_as_resolved": "7%"}, "dielectric constant κ": {"bar": "missed, with an error in a change of 37% (45% among films), against a bar of 15% and 90% for predicting no change", "least_change_taken_as_resolved": "57%"}, "Tauc gap": {"bar": "missed, with an error in a change of 23%, against a bar of 9% and 39% for predicting no change", "least_change_taken_as_resolved": "26%"}, "mean bond length": {"bar": "missed, with an error in a change of 2.7% among films, against a bar of 2% and 22% for predicting no change", "least_change_taken_as_resolved": "4%"}, "mean coordination number": {"bar": "missed, with an error in a change of 13% (15% among films), against a bar of 10% and 69% for predicting no change", "least_change_taken_as_resolved": "17%"}}}, "atoms_in_the_cell": {"Hf": 16, "La": 8, "O": 64, "Ti": 10}, "density_g_per_cm3": 7.259, "youngs_modulus_gpa": 131.058, "mean_coordination": 6.441, "mean_bond_length_angstrom": 2.173, "formation_energy_ev_per_atom": -3.661, "static_dielectric_constant": 22.975, "refractive_index": 2.162, "tauc_gap_ev": 4.493, "bulk_modulus_gpa": 113.224, "shear_modulus_gpa": 50.134, "electronic_dielectric_constant": 4.506, "hse06_gap_between_levels_at_gamma_ev": 4.439, "failures": [], "structure_from_the_learned_potential": {"cubic_cell_side_angstrom": 10.784, "positions_angstrom": {"Hf": [[0.971, 1.789, 2.772], [6.552, 2.77, 8.195], [7.571, 8.15, 8.585], [8.553, 0.47, 9.07], [8.479, 8.236, 4.08], [1.692, 6.585, 9.108], [0.406, 6.118, 3.495], [9.133, 3.905, 2.332], [1.006, 4.303, 0.576], [2.564, 10.021, 6.523], [4.012, 1.104, 4.731], [10.413, 0.513, 5.569], [1.615, 9.273, 3.137], [5.591, 7.496, 6.46], [8.396, 5.527, 6.108], [2.51, 6.49, 5.953]], "La": [[5.798, 9.576, 2.046], [5.058, 10.406, 8.755], [2.986, 3.113, 8.51], [6.028, 5.838, 2.959], [9.589, 7.984, 0.918], [1.496, 10.301, 10.414], [8.787, 5.038, 9.642], [4.972, 5.872, 9.621]], "O": [[3.608, 8.526, 2.348], [1.778, 7.501, 4.281], [2.653, 10.338, 8.499], [7.397, 7.69, 2.434], [3.036, 7.647, 10.156], [4.938, 1.894, 8.938], [6.954, 3.635, 6.291], [8.292, 10.062, 2.15], [5.064, 4.169, 7.777], [7.874, 7.076, 10.227], [0.475, 8.385, 9.236], [6.695, 9.144, 6.83], [9.128, 9.516, 8.215], [4.533, 5.903, 5.402], [3.082, 5.763, 7.806], [9.645, 5.919, 2.152], [4.808, 2.93, 1.09], [9.109, 7.102, 7.544], [6.599, 9.571, 4.278], [2.608, 4.898, 10.142], [6.055, 1.315, 4.997], [1.751, 5.991, 1.819], [0.978, 6.968, 7.176], [7.063, 6.919, 5.02], [1.809, 1.084, 6.009], [1.177, 3.436, 7.05], [7.073, 0.823, 7.61], [7.494, 2.304, 2.524], [6.841, 6.186, 7.466], [1.268, 8.584, 1.201], [8.585, 2.585, 8.846], [0.63, 3.033, 9.468], [7.175, 9.796, 9.768], [0.359, 0.004, 3.742], [0.118, 2.414, 4.701], [2.064, 0.244, 1.933], [2.991, 10.137, 4.439], [4.37, 0.165, 6.515], [6.583, 3.941, 9.914], [10.354, 8.238, 3.124], [2.011, 2.509, 0.991], [0.438, 3.991, 2.646], [9.787, 0.119, 10.74], [9.651, 6.59, 4.907], [9.515, 4.438, 7.357], [4.07, 0.167, 0.239], [1.593, 4.968, 4.892], [8.914, 9.768, 5.374], [3.676, 2.976, 5.955], [7.356, 1.382, 0.103], [5.654, 3.758, 4.137], [4.703, 0.747, 2.794], [0.16, 5.905, 10.205], [9.767, 3.792, 0.443], [5.445, 7.881, 8.556], [4.63, 6.378, 1.155], [9.866, 1.867, 2.16], [8.488, 1.39, 5.199], [3.629, 8.187, 6.402], [2.67, 2.36, 3.731], [7.3, 4.583, 1.473], [10.193, 1.069, 7.609], [0.547, 9.53, 6.375], [8.384, 4.269, 4.281]], "Ti": [[1.68, 3.087, 5.339], [10.406, 2.873, 8.011], [2.979, 7.259, 1.211], [10.487, 8.36, 7.575], [7.29, 2.645, 4.458], [7.182, 10.644, 5.663], [8.669, 0.782, 1.344], [6.539, 2.992, 0.801], [5.074, 4.165, 5.871], [3.659, 1.41, 1.434]]}}, "structure_relaxed_by_dft": {"cubic_cell_side_angstrom": 10.776, "positions_angstrom": {"Hf": [[0.976, 1.83, 2.758], [6.564, 2.758, 8.186], [7.577, 8.124, 8.574], [8.566, 0.45, 9.064], [8.459, 8.196, 4.139], [1.74, 6.565, 9.043], [0.417, 6.117, 3.469], [9.135, 3.921, 2.321], [1.029, 4.287, 0.52], [2.539, 10.098, 6.547], [4.017, 1.147, 4.72], [10.387, 0.534, 5.547], [1.594, 9.301, 3.156], [5.512, 7.448, 6.543], [8.361, 5.5, 6.106], [2.514, 6.545, 5.908]], "La": [[5.79, 9.544, 2.044], [5.073, 10.363, 8.747], [2.965, 2.81, 8.476], [6.016, 5.805, 2.989], [9.517, 8.037, 0.965], [1.487, 10.253, 10.431], [8.798, 5.039, 9.639], [4.944, 5.802, 9.618]], "O": [[3.587, 8.572, 2.364], [1.79, 7.51, 4.234], [2.628, 10.623, 8.512], [7.415, 7.649, 2.478], [3.018, 7.646, 10.18], [5.013, 1.85, 9.006], [6.93, 3.636, 6.286], [8.259, 10.046, 2.112], [4.991, 4.087, 7.791], [7.92, 7.082, 10.224], [0.569, 8.373, 9.147], [6.651, 9.106, 6.834], [9.164, 9.474, 8.242], [4.517, 5.895, 5.37], [3.288, 6.051, 7.758], [9.667, 5.924, 2.11], [4.818, 2.907, 1.087], [9.08, 7.094, 7.479], [6.615, 9.558, 4.278], [2.622, 4.817, 9.974], [6.062, 1.295, 4.996], [1.776, 5.958, 1.769], [0.958, 6.884, 7.133], [7.023, 6.904, 5.082], [1.74, 1.143, 6.048], [1.173, 3.517, 7.073], [7.092, 0.801, 7.607], [7.474, 2.308, 2.524], [6.825, 6.142, 7.531], [1.226, 8.565, 1.242], [8.594, 2.57, 8.843], [0.649, 2.899, 9.465], [7.188, 9.786, 9.765], [0.338, 0.045, 3.728], [0.093, 2.455, 4.691], [2.058, 0.255, 1.922], [2.933, 10.21, 4.471], [4.343, 0.253, 6.528], [6.602, 3.933, 9.892], [10.319, 8.251, 3.182], [2.033, 2.506, 0.976], [0.449, 3.996, 2.618], [9.803, 0.089, 10.742], [9.635, 6.532, 4.881], [9.478, 4.419, 7.354], [4.115, 0.119, 0.259], [1.601, 4.996, 4.872], [8.907, 9.75, 5.42], [3.634, 2.972, 5.958], [7.399, 1.396, 0.095], [5.604, 3.715, 4.159], [4.696, 0.727, 2.799], [0.201, 5.844, 10.118], [9.792, 3.77, 0.434], [5.451, 7.877, 8.608], [4.638, 6.403, 1.187], [9.842, 1.884, 2.186], [8.48, 1.388, 5.18], [3.615, 8.287, 6.348], [2.646, 2.377, 3.75], [7.304, 4.583, 1.465], [10.163, 1.06, 7.581], [0.556, 9.51, 6.33], [8.329, 4.277, 4.252]], "Ti": [[1.64, 3.126, 5.353], [10.393, 2.853, 8.011], [2.982, 7.273, 1.23], [10.488, 8.33, 7.518], [7.278, 2.632, 4.445], [7.17, 10.615, 5.676], [8.682, 0.789, 1.342], [6.548, 2.987, 0.789], [5.03, 4.158, 5.886], [3.671, 1.384, 1.423]]}}, "run_times": ["melt and quench on the learned potential PET-MAD-S 1.6 (with VASP's single points, to correct its pressure), 6 runs (98 to 103 atoms): 8,636 to 11,924 s each on 4 vCPUs (AMD EPYC).", "r²SCAN+rVV10 relaxation in VASP, 6 runs (98 to 103 atoms): 312 to 4,009 s each on 16 vCPUs (AMD EPYC, Intel Xeon).", "r²SCAN response to a field in VASP, 4 runs (98 to 101 atoms): 1,166 to 2,893 s each on 16 vCPUs (AMD EPYC, Intel Xeon).", "r²SCAN+rVV10 force constants in VASP, 4 runs (98 to 101 atoms): 1,173 to 1,312 s each on 16 vCPUs (AMD EPYC, Intel Xeon).", "r²SCAN+rVV10 elastic constants in VASP, 6 runs (98 to 103 atoms): 1,326 to 4,467 s each on 16 vCPUs (AMD EPYC, Intel Xeon).", "HSE06 levels in VASP, 4 runs (98 to 101 atoms): 248 to 572 s each on 16 vCPUs (AMD EPYC, Intel Xeon).", "r²SCAN optical spectrum in VASP, 4 runs (98 to 101 atoms): 967 to 1,443 s each on 16 vCPUs (AMD EPYC, Intel Xeon)."]}